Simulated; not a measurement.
{"formula": "C14H20O5", "space_group": "P2_1", "property": "band gap", "method": {"name": "HSE06, without phonons or spin–orbit coupling, but for the values that name the coupling", "program": "dft", "known_error": "In our tests on crystals of molecules or rare-gas atoms, HSE06's gap was 2 to 4.6 eV narrower than our G₀W₀'s and 3.8 narrower than one measured band gap, though 0.3 above one edge of absorption."}, "notes": ["Coordinates of k are in the reciprocal axes of the conventional cell."], "values": {"band_gap_eV": 5.43, "gap_type": "direct", "valence_top_at": "zone-boundary point k = (0.5, 0, −0.5)", "conduction_bottom_at": "zone-boundary point k = (0.5, 0, −0.5)", "least_direct_gap_eV": 5.43, "band_gap_with_spin_orbit_eV": 5.43}, "structure": {"cell": {"a": 8.629, "b": 6.146, "c": 11.831, "beta": 100.09}, "sites": [["C", "2a", 0.0165, 0, 0.0866], ["C", "2a", 0.0403, 0.8208, 0.8118], ["C", "2a", 0.0919, 0.6296, 0.8699], ["C", "2a", 0.1177, 0.3798, 0.2024], ["C", "2a", 0.1232, 0.7107, 0.4637], ["C", "2a", 0.1427, 0.9049, 0.3899], ["C", "2a", 0.1737, 0.0606, 0.0993], ["C", "2a", 0.2253, 0.2504, 0.1582], ["C", "2a", 0.2597, 0.5497, 0.8826], ["C", "2a", 0.2819, 0.4149, 0.7782], ["C", "2a", 0.2785, 0.4482, 0.5765], ["C", "2a", 0.4288, 0.3192, 0.5845], ["C", "2a", 0.4367, 0.2876, 0.7947], ["C", "2a", 0.4451, 0.1606, 0.6848], ["H", "2a", 0.0226, 0.3509, 0.9585], ["H", "2a", 0.0297, 0.9823, 0.3585], ["H", "2a", 0.0375, 0.5937, 0.4188], ["H", "2a", 0.0839, 0.7612, 0.5428], ["H", "2a", 0.1234, 0.9221, 0.7769], ["H", "2a", 0.157, 0.5284, 0.248], ["H", "2a", 0.1934, 0.8587, 0.3152], ["H", "2a", 0.1743, 0.3419, 0.5598], ["H", "2a", 0.1841, 0.2979, 0.7608], ["H", "2a", 0.2193, 1.0244, 0.4397], ["H", "2a", 0.2543, 0.9605, 0.0611], ["H", "2a", 0.2814, 0.4397, 0.9565], ["H", "2a", 0.3481, 0.2981, 0.1678], ["H", "2a", 0.3501, 0.8612, 0.6798], ["H", "2a", 0.3945, 0.0112, 0.8729], ["H", "2a", 0.4393, 0.6989, 0.975], ["H", "2a", 0.431, 0.232, 0.5046], ["H", "2a", 0.4424, 0.5745, 0.3069], ["H", "2a", 0.4723, 0.9328, 0.4028], ["H", "2a", 0.4657, 0.9035, 0.189], ["O", "2a", 0.2763, 0.5595, 0.6834], ["O", "2a", 0.2734, 0.6052, 0.4924], ["O", "2a", 0.3168, 0.0109, 0.6655], ["O", "2a", 0.3726, 0.7219, 0.8997], ["O", "2a", 0.4511, 0.1484, 0.8918]], "relaxed_in": "r²SCAN+rVV10", "starting_structure": "a measured one from the Crystallography Open Database"}, "ground_state": {"method": "r²SCAN+rVV10", "program": "dft", "energy_above_hull_meV_per_atom": 173, "band_gap_eV": 4.46, "magnetic_order": "none"}, "notes_on_the_results": {"notes": ["The valence bands are as high at Γ, to within 0.01 eV.", "Spin–orbit coupling doesn't change the gap in r²SCAN on this structure, and so is taken not to change HSE06's.", "The remaining notes are on the crystal's structure and ground state.", "Its volume ends 8% smaller than in the measured structure from which it began. The calculation leaves out thermal and zero-point expansion."]}, "run_times": {"this_property": ["HSE06 single point with band energies (78 atoms, 12 k-points, bands at 6 k-points): 32 s on 16 vCPUs (AMD EPYC).", "r²SCAN single point, 2 runs (78 atoms): 9 s (18 k-points) and 12 s (60 k-points) on 16 vCPUs (AMD EPYC).", "r²SCAN single point with band energies, 3 runs (78 atoms, 18 k-points): from 12 s (bands at 20 k-points) to 29 s (bands at 31 k-points) on 16 vCPUs, summing to 68 s.", "r²SCAN+SOC single point with band energies (78 atoms, 18 k-points, with a search for the band edges over many further k-points): 7.7 min on 16 vCPUs (Intel Xeon).", "Together these used 2.6 vCPU-hours.", "Of these, the runs added for a study of the band edges with spin–orbit coupling (methods run: r²SCAN, r²SCAN+SOC) used 2.4 vCPU-hours.", "A calculation may also rest on runs that weren't added for it."]}}